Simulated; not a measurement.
{"formula": "MoO3", "space_group": "P2_1/c", "property": "Seebeck coefficient against doping and temperature", "of": {"carriers": "electrons"}, "method": {"name": "Boltzmann equation at a constant relaxation time, on HSE06's bands with spin–orbit coupling, as our own script fitted them to its levels and r²SCAN's", "program": "The DFT code and BoltzTraP2 26.3.1"}, "notes": ["BoltzTraP2 interpolated the bands from 587 k-points that symmetry leaves distinct, and misses further points near the edges by about 1 meV.", "Each mass is that of one parabolic band with as many electrons and the same conductivity or Seebeck coefficient.", "The values without an axis are for grains of all orientations side by side. In so low a symmetry the axes are the conductivity's principal ones, which are found anew at each doping and temperature.", "While one sign of carrier conducts, the coefficient depends on how the relaxation time changes with energy, and not on its length. The second set of values has scattering in proportion to the density of states, which in doped crystals missed measurements by more, nearly always falling short, and sometimes had the wrong sign.", "The highest power factor is sought among the dopings of 10¹⁷ to 10²¹ per cm³ that give the coefficient the carriers' own sign, and leave the Fermi level within 0.5 eV of the gap.", "Doping only moves the Fermi level in the static crystal's bands, which is crude at 10²¹ per cm³. Phonon drag and polarons are left out, and whether the crystal can be so doped or so heated isn't calculated.", "The remaining notes are on the crystal's structure and ground state.", "A crystal with this formula and space group has been made, but this one began from another, predicted structure, and needn't have the same arrangement of atoms.", "The gap in r²SCAN is typically 20 to 30% too narrow, by our tests."], "caution": "Some of these results are doubtful; see the notes after them.", "values": {"net_doping_per_cm3": [1e+18, 1e+19, 1e+20, 1e+21], "seebeck_coefficient_microvolt_per_K": {"300 K": [-617, -420, -231, -61], "600 K": [-692, -494, -296, -108], "900 K": [-730, -532, -334, -140]}, "seebeck_coefficient_with_scattering_by_density_of_states_microvolt_per_K": {"300 K": [-494, -304, -160, -53], "600 K": [-642, -446, -258, -96], "900 K": [-700, -502, -307, -125]}, "seebeck_coefficient_by_axis_microvolt_per_K": {"best conducting": {"300 K": [-615, -418, -229, -61], "600 K": [-691, -493, -296, -108], "900 K": [-730, -532, -334, -140]}, "second": {"300 K": [-623, -426, -234, -62], "600 K": [-694, -496, -298, -109], "900 K": [-731, -533, -335, -140]}, "third": {"300 K": [-620, -423, -233, -61], "600 K": [-694, -495, -298, -108], "900 K": [-731, -532, -334, -140]}}, "conductivity_over_relaxation_time_1e18_per_ohm_m_s": {"300 K": [0.043, 0.43, 4.3, 41], "600 K": [0.042, 0.42, 4.2, 40], "900 K": [0.04, 0.4, 4.0, 39]}, "conductivity_over_relaxation_time_by_axis_1e18_per_ohm_m_s": {"best conducting": {"300 K": [0.088, 0.88, 8.7, 82], "600 K": [0.084, 0.84, 8.3, 79], "900 K": [0.081, 0.81, 8.0, 77]}, "second": {"300 K": [0.021, 0.21, 2.2, 21], "600 K": [0.021, 0.21, 2.1, 21], "900 K": [0.021, 0.21, 2.1, 20]}, "third": {"300 K": [0.021, 0.21, 2.1, 20], "600 K": [0.02, 0.2, 2.0, 20], "900 K": [0.02, 0.2, 2.0, 19]}}, "fermi_level_above_the_conduction_band_bottom_eV": {"300 K": [-0.1, -0.04, 0.03, 0.16], "600 K": [-0.27, -0.15, -0.03, 0.15], "900 K": [-0.46, -0.29, -0.1, 0.13]}, "conductivity_mass_in_electron_masses": {"300 K": [0.65, 0.65, 0.65, 0.69], "600 K": [0.67, 0.67, 0.68, 0.71], "900 K": [0.7, 0.7, 0.7, 0.73]}, "seebeck_mass_in_electron_masses": {"300 K": [2.6, 2.6, 2.7, 2.1], "600 K": [2.3, 2.3, 2.3, 2.0], "900 K": [2.1, 2.1, 2.1, 1.9]}, "highest_power_factor_over_relaxation_time_1e10_W_per_m_K2_s": {"300 K": 27, "600 K": 54, "900 K": 78}, "doping_at_that_power_factor_per_cm3": {"300 K": 2e+20, "600 K": 5e+20, "900 K": 7e+20}, "seebeck_coefficient_at_that_power_factor_microvolt_per_K": {"300 K": -160, "600 K": -168, "900 K": -168}, "gap_of_these_bands_eV": 3.02}, "structure": {"cell": {"a": 5.53, "b": 5.484, "c": 7.183, "beta": 91.26}, "sites": [["Mo", "4e", 0.2437, 0.1665, 0.2411], ["O", "4e", 0.0238, 0.505, 0.2846], ["O", "4e", 0.2537, 0.1884, 0.5033], ["O", "4e", 0.4597, 0.5574, 0.7151]], "relaxed_in": "r²SCAN", "starting_structure": "a guess, made by putting other elements into another crystal's structure, and relaxing or resizing it with learned potentials"}, "ground_state": {"method": "r²SCAN", "program": "dft", "energy_above_hull_meV_per_atom": 0, "magnetic_order": "none"}, "notes_on_the_results": {"notes": ["The bands are r²SCAN's, corrected by a fit to HSE06's own levels at 40 k-points. Near the edges the fit misses a point that is left out of it by about 1 meV, on average.", "The bands have a gap of 3.02 eV, against a gap of 2.13 eV in r²SCAN with spin–orbit coupling.", "Within 0.3 eV of their bottom, the conduction bands have minima at Γ (one valley), at the zone-boundary point k = (0.5, 0.5, 0) (one valley, 0.04 eV higher) and at Γ (one valley, 0.12 eV higher). Here k is in the reciprocal axes of the conventional cell. Valleys with a barrier of under 15 meV between them count as one."], "on_the_method": {"known_error": "In our only tests with gaps over 1 eV in r²SCAN, on three oxides and TiCoSb, whose gaps reach 2.2 eV, it fell short of all 14 measured coefficients, typically by a third."}}, "run_times": {"this_property": ["r²SCAN+SOC single point with band energies, 9 runs (16 atoms, 48 k-points): from 10 s (bands at 10 k-points) to 34 s (bands at 97 k-points) on 16 vCPUs (AMD EPYC), summing to 3.9 min.", "Gaussian-process model of a hybrid's correction to the bands, 3 runs: 3 s each on 4 vCPUs (AMD EPYC), summing to 9 s.", "HSE06+SOC single point with band energies, 2 runs (16 atoms, 3×3×3 k-mesh, light settings): 2.7 min (bands at 18 k-points) and 2.8 min (bands at 12 k-points) on 16 vCPUs (AMD EPYC).", "BoltzTraP2, band interpolation and Boltzmann transport (16 atoms, 14 bands, 587 irreducible k-points): 6 s on 4 vCPUs (AMD EPYC).", "BoltzTraP2, band interpolation and search for valleys (16 atoms, 14 bands, 587 irreducible k-points): 3 s on 4 vCPUs (AMD EPYC).", "Together these used 2.5 vCPU-hours."]}}